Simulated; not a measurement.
{"formula": "RbSmO2", "space_group": "R-3m", "property": "point defect", "of": {"defect": "Sm on Rb's site"}, "method": {"name": "r²SCAN supercell at one k-point, searched from several starting structures in PBEsol, corrected for its size, and set against HSE06's band edges, with the 4f electrons of Sm held in the core, as many as Sm³⁺ has", "program": "VASP 6.6.1, with our DFT code for the band edges and the permittivity, and pydefect 0.10.1 for the correction", "known_error": "This sort of defect wasn't checked systematically, but donors' levels deeper than 0.1 eV were 0.4 eV from measured ones on average, and anion vacancies' 0.6 eV; any level at which the 4f shell of Sm gains or loses an electron is missing, and so is any charge that needs one; formation energies were 0.5 eV off for Schottky and Frenkel pairs, nearly all in halides, and a like calculation of neutral oxygen vacancies was 0.8 eV off."}, "notes": ["Charges from +2 to 0 were calculated, in a supercell of 48 atoms whose images lie 9.9 Å apart. There, at one mean-value k-point, away from Γ, VASP relaxed eleven defect structures with PBEsol, and then, with r²SCAN, the best at each charge that the defect held. A relaxation stops, often at its first step in the second functional, once it is predicted to gain under 4 meV more in the first or 8 meV in the second, and that gain is counted. One that runs out of steps may have up to 50 meV left. The size correction (after Kumagai and Oba) uses a static permittivity of 10.3 to 19.0 by axis.", "Aligned by the mean electrostatic potential, HSE06's valence-band top lies 0.72 eV below r²SCAN's, and its conduction-band bottom 0.28 eV above r²SCAN's, whose gap is 3.93 eV with the supercell's settings. The 4f electrons of Sm are held in the core, so any band edge, level or trapping that they would bring is left out. Unless it is said below, a deep level stays put while those edges move, so its depth changes by that edge's shift.", "The remaining notes are on the crystal's structure and ground state.", "Sm is calculated as trivalent, with its 4f electrons held in the core, so their moment and levels are left out. Its PAW file is pslibrary's, regenerated with an added f projector that was set by agreement with VASP.", "Sm's empty 4f level may really lie below the conduction band, and narrow the gap.", "The gap in r²SCAN is usually too narrow, unless a real 4f level lies inside it."], "caution": "Some of these results are doubtful; see the notes after them.", "values": {"host_band_gap_eV": 4.93, "stable_charges": [2, 1, 0], "further_charges_may_be_stable": true, "transition_levels": [{"charges": "+2/+1", "above_valence_band_eV": 4.21, "below_conduction_band_eV": 0.72, "kind": "electron localised at the defect"}, {"charges": "+1/0", "above_valence_band_eV": null, "below_conduction_band_eV": null}], "formation_energy_with_fermi_level_at_valence_band_top_eV": {"+2": -4.96, "+1": -0.75, "0": null}, "formation_energy_with_fermi_level_in_mid_gap_eV": -0.03, "growth_for_these_energies": {"favours_the_defect": "most", "chemical_potentials_from_elements_at_0_K_eV": {"Sm": -2.95, "Rb": 0.0}, "in_equilibrium_with": ["elemental Rb", "solid Sm₂O₃ from the Materials Project"]}, "opposite_growth": {"chemical_potentials_from_elements_at_0_K_eV": {"Sm": -7.84, "Rb": -0.89}, "in_equilibrium_with": ["solid Rb₂O₂ from the Materials Project"], "adds_to_formation_energy_eV": 4.0}, "unpaired_electrons_outside_4f_shells": {"+2": 0, "+1": 1}, "capture_of_a_carrier": {"charge_before": 1, "captures": "hole", "zero_phonon_line_eV": 4.21, "relaxation_energy_eV": 1.11, "mean_phonon_energy_meV": 39, "huang_rhys_factor": 28.5, "classical_barrier_to_nonradiative_capture_eV": 2.14, "emission_peak_if_radiative_eV": 3.09, "emission_width_at_300_K_eV": 0.62}}, "structure": {"cell": {"a": 3.582, "c": 19.619}, "sites": [["Rb", "3a", 0, 0, 0], ["Sm", "3b", 0, 0, 0.5], ["O", "6c", 0, 0, 0.2267]], "relaxed_in": "r²SCAN", "starting_structure": "a measured one from the Crystallography Open Database"}, "ground_state": {"method": "r²SCAN", "program": "our DFT code", "energy_above_hull_meV_per_atom": 0, "magnetic_order_without_4f_moments": "none"}, "notes_on_the_results": {"notes": ["At the level (+2/+1) the electron is localised on a single Sm (one with 6 O neighbours). Its energy is taken from the orbital that it fills, in the distorted cell with that orbital empty, since r²SCAN would spread it out, and moves with the conduction-band bottom from r²SCAN to HSE06. The level (+1/0) isn't given: a further electron may well be held like the one before it, but this method can't show how deeply. It isn't known whether the defect can turn negative.", "At a charge of +2, it has 6 O at 2.45 to 2.54 Å and 6 Rb at 3.68 to 3.73 Å, where Rb had 6 O at 2.94 Å and 6 Rb at 3.58 Å. At a charge of +1 the defect has the localised electron. 60% of its orbital is on one Sm. The Sm's 6 bonds to O, of 2.45 to 2.54 Å, change by between −0.08 and +0.29 Å.", "At a charge of +1 the defect can capture a hole from the valence-band top, which frees 4.21 eV. The atoms then move, by 3.1 amu^½ Å in mass-weighted distance, and give 1.11 eV to phonons, so the emission peaks at 3.09 eV. Of that relaxation, 0.52 eV is the correction for the cell's size, mostly for the ions' polarisation beyond it. The motion and its forces are only those within the cell. By the forces that set off that motion, the phonons' mean energy is 39 meV, and so the Huang–Rhys factor is 28. That makes the band 0.49 eV wide at half its height in the cold, and 0.62 eV at 300 K. The two states' parabolas cross 2.1 eV up, which is the classical barrier to capture without light. Any error in HSE06's gap passes into these energies. Stiff modes rule the phonons' mean energy, so the Huang–Rhys factor is a lower bound. This isn't the light of a transition within Sm's own d or f shells, which wasn't calculated. The hole is taken from its band's edge, though by this method it first traps itself in this crystal, by 0.49 eV, which would lower the zero-phonon line by as much. In our tests in GaN, this method's emission peaks were 0.15 to 0.9 eV too low.", "These further numbers aren't settled. A state at a charge of 0 isn't counted, since this method can't put a further, loosely held electron on the same footing as the trapped first one. If it is counted, then by r²SCAN's own states, at +2, +1 and 0, without the trapped one, (+1/0) lies 0.36 eV inside the conduction band. A carrier in a wide orbital is counted from its band edge there, and moves with it from r²SCAN to HSE06. The energy of so spread an electron depends on the cell. At its one k-point, the perfect crystal's lowest empty level lies 0.37 eV above the conduction-band bottom.", "These numbers aren't settled, and are only for information. With the Fermi level at the valence-band top, the formation energy came out at 4.14 eV or less at a charge of 0. A bound isn't a run's energy, but that of the next charge with a weakly bound carrier added.", "O₂ is taken as no richer than at 1000 K and 1 bar, and all else is at 0 K. With the Fermi level less than 2.48 eV above the valence-band top its energy is below zero, so it would form until it had pushed the Fermi level back.", "Only the nearest neighbours are listed, so longer bonds may be left out. HSE06 often makes so wide a gap too narrow, by a few tenths of an eV or, in the widest, by over 2 eV, so levels may lie further from one edge or both than is given, and one just inside the true gap may be missed. The edges' error also passes into the formation energies of charged states, and of those with a shallow or localised carrier.", "Another form of this crystal is 1 meV per atom lower, so this one may be unstable to a distortion that this supercell can't hold."]}, "run_times": {"this_property": ["Our DFT code, r²SCAN single point (4 atoms, 196 k-points): 5 s on 4 vCPUs (Intel Xeon).", "Our DFT code, HSE06 single point with band energies (4 atoms, 81 k-points, bands at 3 k-points): 22 s on 16 vCPUs (Intel Xeon).", "Our DFT code, r²SCAN single point with band energies (4 atoms, 256 k-points, bands at 4 k-points): 4 s on 4 vCPUs (Intel Xeon).", "Our DFT code, r²SCAN DFPT Γ-point phonons, permittivity and Born charges with their ground state (4 atoms, 196 k-points, 256-point k-mesh for the field's response in a reduced basis, 672-point k-mesh for the sum of the electric susceptibility): 3.6 min on 4 vCPUs (Intel Xeon).", "pydefect, finite-size charge corrections, 11 runs: 2 to 3 s each on 4 vCPUs (Intel Xeon), summing to 24 s.", "Its runs, timed or not, include those on the perfect crystal, and any on an element, but not those behind its hull of competing phases."]}}